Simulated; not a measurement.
{"formula": "MnTe2", "space_group": "Pa-3", "property": "relaxed structure and ground state", "method": {"name": "PBEsol", "program": "dft", "in_general": "The crystal is relaxed with density functional theory in a plane-wave PAW code, using PBEsol, a GGA functional, with spin. DFT starts from a learned potential's guess (PET-MAD or PET-OMat) where that lies near the starting structure, and from the starting structure too where the guess goes far. A few collinear magnetic orders are tried wherever a moment survives, and the relaxation keeps the starting symmetry unless such an order lowers it. All this is at 0 K, for perfectly ordered crystals, without zero-point energy, spin–orbit coupling, a Hubbard U or long-range dispersion forces.", "caveats": ["The ground state's runs didn't search the filling of the open d or f shell, so a state of lower energy, perhaps with a gap, may have been missed."]}, "structure": {"cell": {"a": 6.367}, "sites": [["Mn", "4a", 0, 0, 0], ["Te", "8c", 0.3652, 0.3652, 0.3652]], "relaxed_in": "PBEsol", "starting_structure": "a measured one from the Crystallography Open Database", "before_relaxation": {"space_group": "Pa-3", "cell": {"a": 6.943}, "sites": [["Mn", "4a", 0, 0, 0], ["Te", "8c", 0.386, 0.386, 0.386]]}}, "values": {"volume_Å3_per_atom": 21.51, "density_g_per_cm3": 7.98, "formation_energy_eV_per_atom": -0.107, "band_gap_eV": 0.0, "magnetic_order": "antiferromagnetic", "net_spin_moment_μB_per_formula_unit": 0.0, "largest_atomic_spin_moment_μB": 2.24}, "measured": ["Measured at an unlisted temperature: a = 6.943 Å (Elliott, Journal of the American Chemical Society, 1937; COD 1011352). Cells that old were often given in kX units, and so may be 0.2% too short. The relaxed volume is 22.9% smaller. In the measured cell, the relaxed fractional coordinates put every atom within 0.25 Å of its measured place. One Te atom's nearest Te in the measured crystal lies at 2.74 Å, and in the relaxed one those two lie 2.97 Å apart. Either the calculation or the measurement may be at fault, since published coordinates are often much less sure than the cell."], "notes_on_the_results": {"notes": ["Relaxed MnTe₂: space group Pa-3, 12 atoms in the primitive cell, 21.51 Å³ per atom, 7.98 g/cm³", "Neighbours: Mn has 6 Te at 2.62 Å [MnTe₆ octahedron, angles 84 to 96°]. Te has 3 Mn at 2.62 Å and 1 Te at 2.97 Å.", "DFT ends in this structure both from the starting structure and from a learned potential's guess.", "Formation energy: −0.107 eV per atom, from α-Mn (space group I-43m, taken as ferrimagnetic, unlike the real metal) and trigonal Te (space group P3_121).", "Magnetism: antiferromagnetic, with no net moment. Spins are opposed in 2/3 of the Mn–Mn pairs at 4.50 Å and in 1/3 at 6.37 Å. The moments within atomic spheres, whose radii are about 0.4 of each atom's shortest bond and so grow with it, are Mn ±2.24 μB.", "This is the lowest state found from 27 collinear starts. On the structure relaxed from parallel spins, rougher runs with fewer k-points give the states these energies in meV per Mn, by the share of Mn–Mn pairs that are opposed: this order (2/3 at 4.45 Å and 1/3 at 6.29 Å), −66; 2/3 at 4.45 Å and none at 6.29 Å, −59; half at 4.45 Å and none at 6.29 Å (1.6 to 1.9 μB on Mn), −40; half at 4.45 Å and 2/3 at 6.29 Å (1.7 μB on Mn), −32; parallel (1.2 μB on Mn), 0. With each relaxed and with the full k-points, this state lies 83 meV per Mn below parallel spins. The list leaves out further states, from −30 up.", "This order strains the crystal by up to 0.2% and shifts atoms by up to 0.01 Å, which is averaged out in the structure above.", "Band gap (PBEsol): none, so it is a metal. The density of states at the Fermi level, averaged over about 0.1 eV, is 0.70 per eV per atom."]}, "run_times": {"this_calculation": ["PBEsol single point, 23 runs (12 atoms): from 4 s (128 k-points, light settings) to 45 s (128 k-points, spin-polarised, light settings) on 4 vCPUs (AMD EPYC), summing to 6.0 min.", "PBEsol single point, 15 runs (spin-polarised): from 6 s (24 atoms, 4×4×4 k-mesh, light settings) to 36 s (24 atoms, 180 k-points) on 16 vCPUs, summing to 4.0 min.", "PBEsol relaxation, 8 runs (spin-polarised): from 8 s (12 atoms, 250 k-points, 5 steps) to 47 s (24 atoms, 64 k-points, 6 steps) on 16 vCPUs, summing to 3.0 min.", "PBEsol relaxation, 2 runs (12 atoms, 54 k-points, spin-polarised): 23 s (2 steps) and 36 s (4 steps) on 4 vCPUs (AMD EPYC).", "PBEsol single point with band energies (24 atoms, 216 k-points, bands at 110 k-points, spin-polarised): 4.2 min on 16 vCPUs (Intel Xeon).", "Together these used 3.4 vCPU-hours."]}}